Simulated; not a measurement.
{"formula": "BaSi6N8", "space_group": "Imm2", "property": "point defect", "of": {"defect": "N vacancy", "site": ["N", "4c", 0.2154, 0, 0.5445]}, "method": {"name": "r²SCAN supercell at one k-point, searched from several starting structures in PBEsol, corrected for its size, and set against HSE06's band edges", "program": "VASP 6.6.1, with our DFT code for the band edges and the permittivity, and pydefect 0.10.1 for the correction", "known_error": "Seven anion vacancies' levels were 0.6 eV from measured ones on average; formation energies were 0.5 eV off for Schottky and Frenkel pairs, nearly all in halides, and a like calculation of neutral oxygen vacancies was 0.8 eV off."}, "notes": ["The remaining notes are on the crystal's structure and ground state.", "The gap in r²SCAN is typically 20 to 30% too narrow, by our tests."], "caution": "Some of these results are doubtful; see the notes after them.", "structure": {"cell": {"a": 7.938, "b": 9.356, "c": 4.841}, "sites": [["Ba", "2a", 0, 0, 0], ["Si", "4d", 0, 0.3715, 0.4835], ["Si", "8e", 0.2011, 0.3392, 0.9884], ["N", "4c", 0.2154, 0, 0.5445], ["N", "4d", 0, 0.3176, 0.1386], ["N", "8e", 0.1794, 0.2982, 0.6371]], "relaxed_in": "r²SCAN", "starting_structure": "a calculated one from the Materials Project"}, "values": {"host_band_gap_eV": 4.52, "stable_charges": [2, 1, 0, -1, -2], "transition_levels": [{"charges": "+2/+1", "above_valence_band_eV": 0.15, "below_conduction_band_eV": 4.37}, {"charges": "+1/0", "above_valence_band_eV": 3.34, "below_conduction_band_eV": 1.17}, {"charges": "0/-1", "above_valence_band_eV": 3.75, "below_conduction_band_eV": 0.77}, {"charges": "-1/-2", "above_valence_band_eV": 4.24, "below_conduction_band_eV": 0.28}], "formation_energy_with_fermi_level_at_valence_band_top_eV": {"+2": -1.06, "+1": -0.91, "0": 2.44, "-1": 6.18, "-2": 10.42, "-3": 15.1}, "formation_energy_with_fermi_level_in_mid_gap_eV": 1.35, "growth_for_these_energies": {"favours_the_defect": "most", "chemical_potentials_from_elements_at_0_K_eV": {"N": -2.3}, "in_equilibrium_with": ["elemental Si", "solid BaSi₂ from the Materials Project"]}, "opposite_growth": {"chemical_potentials_from_elements_at_0_K_eV": {"N": -1.96}, "in_equilibrium_with": ["solid BaSi₇N₁₀ from the Materials Project", "solid Ba₂Si₅N₈ from the Materials Project"], "adds_to_formation_energy_eV": 0.35}, "unpaired_electrons": {"+2": 1, "+1": 0, "0": 1, "-1": 0, "-2": 1}, "capture_of_a_carrier": {"charge_before": 0, "captures": "hole", "zero_phonon_line_eV": 3.34, "relaxation_energy_eV": 0.74, "mean_phonon_energy_meV": 79, "huang_rhys_factor": 9.3, "classical_barrier_to_nonradiative_capture_eV": 2.29, "emission_peak_if_radiative_eV": 2.6, "emission_width_at_300_K_eV": 0.6}}, "ground_state": {"method": "r²SCAN", "program": "our DFT code", "energy_above_hull_meV_per_atom": 0, "magnetic_order": "none"}, "notes_on_the_results": {"notes": ["Charges from +3 to −3 were calculated, in a supercell of 90 atoms whose images lie 9.7 Å apart. There, at one mean-value k-point, away from Γ, VASP relaxed 22 defect structures with PBEsol, and then, with r²SCAN, the best at each charge that the defect held. A relaxation stops, often at its first step in the second functional, once it is predicted to gain under 4 meV more in the first or 8 meV in the second, and that gain is counted. One that runs out of steps may have up to 50 meV left. The size correction (after Kumagai and Oba) uses a static permittivity of 10.2 to 11.1 by axis. Of three sites it is on the one that is lowest at a charge of +1, by 1.31 and 1.55 eV in PBEsol. Its other charges were started only there, and on another site its levels may differ.", "Aligned by the mean electrostatic potential, HSE06's valence-band top lies 0.61 eV below r²SCAN's, and its conduction-band bottom 0.14 eV above r²SCAN's, whose gap is 3.77 eV with the supercell's settings. Unless it is said below, a deep level stays put while those edges move, so its depth changes by that edge's shift.", "At a charge of +1, its 2 nearest Si (at first 1.67 Å away) move about 0.05 Å inwards. At a charge of 0, with one unpaired electron and 47% of the atoms' spin on two Si, one Ba and four N, its 2 nearest Si (at first 1.67 Å away) move about 0.15 Å inwards. At a charge of +2, with one unpaired electron and 83% of the atoms' spin on two Si and six N, its 2 nearest Si (at first 1.67 Å away) move about 0.2 Å outwards. At a charge of −1, its 2 nearest Si (at first 1.67 Å away) move about 0.2 Å inwards. At a charge of −2, with one unpaired electron and 60% of the atoms' spin on two N, two Ba and two Si, its 2 nearest Si (at first 1.67 Å away) move about 0.25 Å inwards.", "At a charge of 0 the defect can capture a hole from the valence-band top, which frees 3.34 eV. The atoms then move, by 1.6 amu^½ Å in mass-weighted distance, and give 0.74 eV to phonons, so the emission peaks at 2.60 eV. Of that relaxation, 0.23 eV is the correction for the cell's size, mostly for the ions' polarisation beyond it. The motion and its forces are only those within the cell. By the forces that set off that motion, the phonons' mean energy is 79 meV, and so the Huang–Rhys factor is 9.3. That makes the band 0.57 eV wide at half its height in the cold, and 0.60 eV at 300 K. The two states' parabolas cross 2.3 eV up, which is the classical barrier to capture without light. Any error in HSE06's gap passes into these energies. Stiff modes rule the phonons' mean energy, so the Huang–Rhys factor is a lower bound. In our tests in GaN, this method's emission peaks were 0.15 to 0.9 eV too low.", "That near the valence-band top, and at so high a charge, (+2/+1) may not lie in the gap at all, given the error of the correction for the cell's size. That near the conduction-band bottom, and at so high a charge, (−1/−2) may not lie in the gap at all, given the error of the correction for the cell's size.", "N₂ is taken as no richer than at 1000 K and 1 bar, and all else is at 0 K. With the Fermi level less than 0.91 eV above the valence-band top its energy is below zero, so it would form until it had pushed the Fermi level back.", "The size correction reaches 1.5 eV, so the energy at a charge of −3 is less sure. The level (+2/+1) lies inside r²SCAN's own valence band, and would leave the gap if it moved with that edge to HSE06's. By this method, the last electron at a charge of −2 is bound hardly more deeply, if at all, than one that traps itself in the perfect crystal, which gains perhaps 0.38 eV with its self-interaction avoided. So it may belong or pass to the host, and that charge may not be stable. HSE06 often makes so wide a gap too narrow, by a few tenths of an eV or, in the widest, by over 2 eV, so levels may lie further from one edge or both than is given, and one just inside the true gap may be missed. The edges' error also passes into the formation energies of charged states, and of those with a shallow or localised carrier."]}, "run_times": {"this_property": ["Our DFT code, r²SCAN single point (15 atoms, 45 k-points): 5 s on 4 vCPUs (AMD EPYC).", "Our DFT code, HSE06 single point with band energies (15 atoms, 32 k-points, bands at 2 k-points): 37 s on 16 vCPUs (AMD EPYC).", "Our DFT code, r²SCAN single point with band energies (15 atoms, 135 k-points, bands at 4 k-points): 9 s on 4 vCPUs (AMD EPYC).", "Our DFT code, r²SCAN DFPT Γ-point phonons, permittivity and Born charges with their ground state (15 atoms, 45 k-points, further k-points of its own for the field's response): 22 s on 16 vCPUs (AMD EPYC).", "pydefect, finite-size charge corrections, 26 runs: 2 to 4 s each on 4 vCPUs (AMD EPYC), summing to 66 s.", "Its runs, timed or not, include those on the perfect crystal, and any on an element, but not those behind its hull of competing phases."]}}